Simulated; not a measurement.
{"formula": "C15H12Cl2O2", "space_group": "P-1", "property": "orbital make-up of the electronic states", "method": {"name": "r²SCAN+rVV10, with Löwdin's projections of the states", "program": "our DFT code", "known_error": "In our tests on 61 crystals, our DFT code and VASP agreed within 0.05 eV on a centre and 1 point on a share nine times in ten, but another choice of orbitals often changes a share by 10 to 60% of itself, and typically moves a centre by 0.1 eV, or by 0.3 for an early metal's d and 0.7 for a metal's p."}, "notes": ["Our DFT code projects the states on free atoms' orbitals, made orthogonal by Löwdin's method, and our own script averages over energy, so counts and shares are approximate.", "A shell's centre is the mean energy of the middle 80% of its filled states, over all its element's atoms, and its marks are the means around their 10% and 90% points. Its count includes its share of the bonds, so a formally empty shell has one too.", "What a shell has below the lowest energy that is counted, as in the 2s bands of N, O and F, is left out, so its count can be short.", "Energies are from the valence-band top, and states are counted down to −12 eV. A shell may have gaps between its marks, so its centre is a mean and needn't be a level. Weight in a distant band can pull a mark far out, and the centre too.", "The shares of the highest filled and the lowest empty state are means over any states that are degenerate with them. Those within 0.3 eV can differ, since a flatter band nearby can outweigh that state.", "The rest of the states lies in shells that aren't named, such as most elements' outer s, or in no orbital, as between the atoms.", "The remaining notes are on the crystal's structure and ground state.", "In a crystal of molecules, the gap in r²SCAN+rVV10 was typically 35 to 45% narrower than by G₀W₀ in our tests."], "values": {"filled_shells": {"C 2p": {"electrons_per_atom": 2.7, "centre_eV": -4.68, "lower_mark_eV": -9.1, "upper_mark_eV": -0.8}, "H 1s": {"electrons_per_atom": 0.7, "centre_eV": -5.6, "lower_mark_eV": -9.9, "upper_mark_eV": -3.0}, "O 2p": {"electrons_per_atom": 4.6, "centre_eV": -4.67, "lower_mark_eV": -8.9, "upper_mark_eV": -1.8}, "Cl 3p": {"electrons_per_atom": 5.1, "centre_eV": -3.03, "lower_mark_eV": -6.3, "upper_mark_eV": -1.2}}, "shares_within_0.3_eV_of_the_valence_band_top_percent": {"C 2p": 77, "Cl 3p": 20, "O 2p": 1, "the rest": 1}, "shares_within_0.3_eV_of_the_conduction_band_bottom_percent": {"C 2p": 75, "O 2p": 13, "H 1s": 2, "Cl 3p": 2, "the rest": 8}, "shares_of_the_highest_filled_state_percent": {"C 2p": 77, "Cl 3p": 20, "O 2p": 1, "the rest": 1}, "shares_of_the_lowest_empty_state_percent": {"C 2p": 69, "O 2p": 18, "H 1s": 2, "Cl 3p": 2, "the rest": 10}}, "structure": {"cell": {"a": 5.912, "b": 8.713, "c": 13.185, "alpha": 91.31, "beta": 94.14, "gamma": 110.33}, "sites": [["C", "2i", 0.0219, 0.3876, 0.3003], ["C", "2i", 0.0654, 0.679, 0.6095], ["C", "2i", 0.0739, 0.5049, 0.7468], ["C", "2i", 0.0951, 0.1014, 0.6324], ["C", "2i", 0.1666, 0.1606, 0.7425], ["C", "2i", 0.1706, 0.9669, 0.882], ["C", "2i", 0.2496, 0.6404, 0.5682], ["C", "2i", 0.254, 0.4591, 0.7057], ["C", "2i", 0.2632, 0.8594, 0.9311], ["C", "2i", 0.267, 0.0416, 0.7948], ["C", "2i", 0.3406, 0.5311, 0.6159], ["C", "2i", 0.351, 0.337, 0.753], ["C", "2i", 0.4496, 0.1026, 0.196], ["C", "2i", 0.4526, 0.8255, 0.8912], ["C", "2i", 0.4582, 1.0062, 0.7567], ["H", "2i", -0.0126, 0.7601, 0.5716], ["H", "2i", 0.0023, 0.156, 0.7771], ["H", "2i", 0.0215, 0.9931, 0.9123], ["H", "2i", 0.1616, 0.356, 0.2656], ["H", "2i", 0.1719, 0.0374, 0.4586], ["H", "2i", 0.1891, 0.8027, 0.9994], ["H", "2i", 0.3207, 0.6938, 0.4985], ["H", "2i", 0.3054, 0.1326, 0.2275], ["H", "2i", 0.4026, 0.3677, 0.8341], ["H", "2i", 0.4827, 0.4986, 0.5838], ["H", "2i", 0.4662, 0.9392, 0.3117], ["H", "2i", 0.5132, 0.3399, 0.7173], ["O", "2i", 0.1352, 0.9877, 0.3864], ["O", "2i", 0.2412, 0.1295, 0.5672], ["Cl", "2i", 0.0332, 0.5694, 0.1376], ["Cl", "2i", 0.4289, 0.3097, 0.0498]], "relaxed_in": "r²SCAN+rVV10", "starting_structure": "a measured one from the Crystallography Open Database"}, "ground_state": {"method": "r²SCAN+rVV10", "program": "our DFT code", "energy_above_hull_meV_per_atom": 187, "magnetic_order": "none"}, "notes_on_the_results": {"notes": ["The remaining notes are on the crystal's structure and ground state.", "Its volume ends 7% smaller than in the measured structure from which it began. The calculation leaves out thermal and zero-point expansion."]}, "run_times": {"this_property": ["Our DFT code, r²SCAN+rVV10 single point with density of states (62 atoms, 45 k-points, 350-point k-mesh for the density of states): 2.3 min on 16 vCPUs (AMD EPYC)."]}}